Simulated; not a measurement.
{"formula": "CuTa2O6", "space_group": "P-1", "property": "a calculation that gave no result", "of": {"calculation": "magnetocrystalline anisotropy", "settings": {"functional": "r2SCAN", "self-consistent": false}}, "method": {"name": "magnetocrystalline anisotropy, for the crystal as relaxed in r²SCAN+U (U = 3 eV on Cu)", "program": "dft"}, "notes": ["The remaining notes are on the crystal's structure and ground state.", "In our tests on ten oxides and oxychlorides of divalent Cu, the gap in r²SCAN with a U missed measured ones by 0.4 eV on average, and was from 1.0 too narrow to 0.4 too wide.", "r²SCAN+U can choose the wrong magnetic order, or give one to a crystal that really has none."], "structure": {"cell": {"a": 3.845, "b": 5.161, "c": 6.453, "alpha": 67.74, "beta": 79.21, "gamma": 70.97}, "sites": [["Cu", "1a", 0, 0, 0], ["Ta", "2i", 0.1681, 0.276, 0.3624], ["O", "2i", 0.014, 0.6823, 0.2952], ["O", "2i", 0.2452, 0.2036, 0.1026], ["O", "2i", 0.3133, 0.8224, 0.5724]], "relaxed_in": "r²SCAN+U (U = 3 eV on Cu)", "starting_structure": "a calculated one from the Open Quantum Materials Database"}, "ground_state": {"method": "r²SCAN+U", "program": "dft", "energy_above_hull_meV_per_atom": 60, "magnetic_order": "antiferromagnetic"}, "notes_on_the_results": {"notes": ["The anisotropy is not settled, since second variation couldn't be solved, and self-consistent runs alone aren't made for an order of so low a symmetry. The finest k-mesh has 45 points, with a smearing of 0.05 eV.", "The remaining notes are on the crystal's structure and ground state.", "The crystal lies 60 meV per atom above another structure of this formula, one from OQMD in space group Pmmm."]}, "run_times": {"this_calculation": ["r²SCAN single point with force-theorem magnetic anisotropy, stopped by an error (18 atoms, 45 k-points, spin-polarised): 26 s on 16 vCPUs (AMD EPYC).", "r²SCAN single point (18 atoms, 45 k-points, spin-polarised): 11 s on 16 vCPUs (AMD EPYC).", "pymatgen, Ewald sums of magnetic dipoles: 2 s on 4 vCPUs (AMD EPYC).", "Together these used 10 vCPU-minutes."]}}